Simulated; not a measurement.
{"formula": "CoNi3", "space_group": "Cmmm", "property": "relaxed structure and formation energy", "method": {"name": "r²SCAN", "program": "dft", "known_error": "On magnetic metals in our tests, it missed measured formation enthalpies by 0.08 eV per atom and volumes by 2% on average. Its competing phases and elements may have used any of our builds. Put on one zero, their energies agreed within 0.13 meV per atom in nine of ten, but about one magnetic run in fifty ended in another state."}, "notes": ["A learned potential took the relaxation's first steps, and DFT finished it. No distortion of lower symmetry was looked for, except any that an order of spins or orbitals brings, so the crystal may be unstable against one.", "The hull is built from a list of measured and predicted phases of these elements, in the same method. Most of those were relaxed by a learned potential and then loosely by DFT, which in a few left the potential's cell as it was.", "In our tests the cohesive energies of 22 transition metals missed by 0.4 eV per atom on average, and a compound carries its elements' errors in proportion.", "The states at the Fermi level are averaged over about 0.1 eV.", "A label such as Ni1 counts that element's sites, in the structure's order.", "The formation energy is relative to ferromagnetic fcc Co (lower in r²SCAN than its usual form) and ferromagnetic fcc Ni.", "r²SCAN puts the magnetic metals Cr, Fe and Co too low in energy beside many of their compounds, so one that has been made can seem unstable, most of all where that element is among its competing phases. In our tests, the formation energies of CoSb, Co₂P, Zr₂Co, HfCo₂, FeGe, FeSi and Cr₃Si lay about 0.1 to 0.2 eV per atom above measured ones, but those of Pt's alloys with Cr or Fe (CrPt₃, FePt, FePt₃ and Fe₃Pt) lay about as far below.", "r²SCAN can give a metal moments that are too large, or that the real one lacks, and can choose the wrong order."], "structure": {"cell": {"a": 4.898, "b": 7.058, "c": 2.449}, "sites": [["Co", "2a", 0, 0, 0], ["Ni", "2b", 0.5, 0, 0], ["Ni", "4f", 0.25, 0.25, 0.5]], "relaxed_in": "r²SCAN", "before_relaxation": {"source": "a calculated one from the Alexandria database", "space_group": "Cmmm", "cell": {"a": 4.981, "b": 7.07, "c": 2.473}, "sites": [["Co", "2a", 0, 0, 0], ["Ni", "2b", 0.5, 0, 0], ["Ni", "4f", 0.25, 0.25, 0.5]]}}, "values": {"formation_energy_eV_per_atom": 0.006, "energy_above_hull_meV_per_atom": 19, "cohesive_energy_eV_per_atom": 4.67, "band_gap_eV": 0.0, "states_at_fermi_level_per_eV_per_atom": 0.98, "unenhanced_sommerfeld_coefficient_mJ_per_K2_per_mol_of_atoms": 2.31, "density_g_per_cm3": 9.22, "volume_Å3_per_atom": 10.58, "magnetic_order": "ferromagnetic", "kind_of_order_is_decided_in_this_method": true, "net_moment_μB_per_formula_unit": 4.06, "dimensions_of_bonding": 3, "is_polar": false, "nearest_neighbours_Å": {"Co–Co": 2.45, "Ni–Ni": 2.45}, "neighbours": {"Co": "2 Co at 2.45 Å and 10 Ni (2 at 2.45 and 8 at 2.47 Å) [cuboctahedron]", "Ni1": "10 Ni (2 at 2.45 and 8 at 2.47 Å) and 2 Co at 2.45 Å [cuboctahedron]", "Ni2": "8 Ni (4 at 2.45 and 4 at 2.47 Å) and 4 Co at 2.47 Å [cuboctahedron]"}, "lowest_mixture_of_other_formulas": [{"formula": "CoNi8", "space_group": "I4/mmm", "share_of_atoms": 0.643, "formation_energy_eV_per_atom": -0.007, "structure_is_from": "Alexandria"}, {"formula": "CoNi", "space_group": "Pmma", "share_of_atoms": 0.357, "formation_energy_eV_per_atom": -0.024, "structure_is_from": "our own calculations"}], "energy_above_that_mixture_meV_per_atom": 19}, "measured": ["Measured on CoNi3 (alloy, Fm-3m): saturation moment per atom 0.9625 μB (magnetic induction).", "Measured on Co0.25Ni0.75 (alloy, fcc, Fm-3m): saturation moment per atom 0.876 μB (298 K).", "Measured on Co0.25Ni0.75 (alloy, Fm-3m): saturation moment per atom 0.89 μB."], "notes_on_the_results": {"notes": ["Another structure of this formula, one built by analogy with a form of CoPt₃, in space group R-3m, lies 3 meV per atom below the crystal, which counts as a tie, and has nearly the same volume."]}, "run_times": {"relaxation_and_ground_state": ["The learned potential PET-OMat, first guess at the structure, which DFT may not use (4 atoms): 8 s on 4 vCPUs (AMD EPYC).", "r²SCAN single point, 20 runs: from 7 s (4 atoms, 686 k-points, light settings) to 24 s (8 atoms, 384 k-points, spin-polarised, light settings) on 4 vCPUs, summing to 5.2 min.", "r²SCAN single point (8 atoms, 1,000 k-points, spin-polarised): 41 s on 16 vCPUs (Intel Xeon).", "r²SCAN relaxation, 3 runs (spin-polarised): from 11 s (4 atoms, 864 k-points, 5 steps) to 61 s (8 atoms, 468 k-points, 6 steps) on 16 vCPUs (Intel Xeon), summing to 1.8 min.", "r²SCAN relaxation (8 atoms, 432 k-points, spin-polarised, 6 steps): 3.9 min on 16 vCPUs (Intel Xeon).", "r²SCAN single point with band energies (4 atoms, 5,632 k-points, bands at 729 k-points, spin-polarised): 31 s on 16 vCPUs (Intel Xeon).", "Together these used 2.2 vCPU-hours."]}}